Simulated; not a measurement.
{"stack_from_the_bottom_up": "Ru(0001) | one sheet of graphene | Rh(111)", "subject": "The electrical resistance and the adhesion of a thin crystalline layer between two conductors, as at the floor of a via in a chip's wiring.", "series": ["Ru(0001) | one sheet of graphene | another conductor (what changes is that conductor, and with it the match of the lattices)", "Rh(111) | one sheet of graphene | another conductor (what changes is that conductor, and with it the match of the lattices)", "Liners between Ru(0001) and Rh(111) (what changes is the liner, which is one sheet, a film of about 1 nm, or a few such films)"], "method": {"structure": "Plane-wave PAW r²SCAN+rVV10 in our DFT code, at 0 K, with a smooth cutoff centred on 450 eV and no spin–orbit coupling. The slab has 162 atoms and 82 Å², with vacuum beyond it and a dipole correction. Its crystals share one plane lattice, at which each bulk was relaxed along the normal. Each lead's outer planes keep that bulk's spacing, and the upper ones move as one block. The rest was relaxed with 12 k-points in the plane and 0.2 eV of Gaussian smearing, without spin.", "search": "The learned potentials PET-MAD-XS and PET-MAD proposed forms, in 360 relaxations and short anneals. Those varied each crystal's translation and twin, and the number of each lead's atoms at its face (by whole formula units), which come from or go to its bulk. 2 of 2 independent searches ended within 0.01 J/m² of PET-MAD's lowest. r²SCAN+rVV10 relaxed 8 forms, and the lowest that kept both leads' crystals whole is given. The faces, their terminations and orientation, and the repeat were chosen, and not searched. The interfaces were kept sharp, so mixing and reaction weren't tried.", "resistance": "Landauer transmission at zero bias between two semi-infinite perfect crystals, from plane-wave PAW DFT in our DFT code, in r²SCAN, PBEsol and LAK (the meta-GGA of Lebeda, Aschebrock and Kümmel), all on one structure. The junction's potential comes from a slab of 292 atoms, with about 15 Å or more of each crystal, k-points that span 38 Å or more, a Gaussian smearing of 0.1 eV and no search for lower electronic states. Each crystal's potential comes from a bulk run of its own. The plane waves fade out smoothly around 450 eV in r²SCAN, 390 eV in PBEsol and 570 eV in LAK. The conductance per area, G, is averaged over the electrons' energies at 300 K, with the atoms at rest, and is summed over 74 inequivalent k-points in r²SCAN, on a fixed mesh of 12×12. With G₁ and G₂ the perfect crystals' ballistic conductances, the specific resistance is 1/G − (1/G₁ + 1/G₂)/2, a formula that takes the arriving electrons' directions to be randomised. 1 fΩ m² is 10⁻¹⁵ Ω m².", "adhesion": "The work of adhesion parts two materials. A bare lead is left with a perfect, pure face, for which any atoms come from or go to its bulk, and a film stays on its other side. Each half keeps the stack's plane lattice, and was shaken and relaxed by r²SCAN+rVV10, with no search for reconstructions. The energies are single points with 22 k-points and 0.15 eV of smearing, extrapolated to none, each with a search for lower electronic states, which tries other magnetic orders in r²SCAN+rVV10 only. rev-vdW-DF2 and vdW-DF-cx use r²SCAN+rVV10's structures, scaled evenly to their own mean volume of the two leads."}, "checks_and_errors": {"resistance": "This method missed its lab check. On sharp joins of 27 pairs of elemental metals, the main method differed from the resistances measured in cold, mostly sputtered multilayers by a factor of 1.8 on average, with 16 too high, and several off by over threefold. A magnet counted by a quarter of the sum of its two spins' resistances. Without the 4 pairs that mix most in those samples the mean factor was 1.6. Where two pairs' measurements differ by over 75%, it ordered them rightly 83% of the time. Through a layer of h-BN it was many orders of magnitude under the one measurement, whose transferred sheet may not have been in clean contact. We found no usable measurement for a conducting liner, a residue or a compound's join. As a second code, SIESTA with TBtrans repeated 88 of our smaller junctions in PBEsol, on the same structures and by the same formula. Of those, 53 had a liner or residue, and 81 were drawn at random. It gave no result on 2 more. It hadn't finished 2 more. Our DFT code's whole resistance differed from SIESTA's by a median 1.9%, and by at most 17%.", "adhesion": "Works of adhesion missed our lab check, on 12 similar pairs, nearly all with Cu. Clean cells at 0 K differed from the measurements, most of which were made hot, by 99% of their size on average (10 too high).", "our_tests_of_these_stacks": "In 12 stacks, longer leads with refined k-points moved the resistance by under 4%, but by 9% through graphene. In eight, denser k-points moved the work by under 1%. Relaxing 4 Å more of each lead moved the work by up to 3%, and the resistance by up to 4% in six joins and by 5, 9 and 21% through three crystalline films. In 11 such stacks drawn at random, a search of twice the effort from another seed found a form over 0.01 J/m² lower once, by 0.08 J/m². The match matters more: Mo(001) | TiN(001) | Mo(001) had about three times the resistance and twice the adhesion with Mo[100] along TiN[110], atom for atom, as with their cube axes aligned, at 8:9 cells.", "limits": "The film has no vacancies or grain boundaries, and its atoms are at rest, so it lacks a real film's own resistivity, and its resistance needn't rise with its thickness. A real liner is often amorphous, off its formula or oxidised. A small repeat has no widely spaced misfit dislocations, and fixes the crystals' orientation and strain."}, "layers_in_r²SCAN+rVV10": {"lower Ru": {"crystal": "hcp", "surface_cells": 13, "principal_strains_in_the_plane_percent": [0.2, 0.2], "strain_along_the_normal_percent": -0.1}, "graphene": {"crystal": "graphene", "surface_cells": 16, "principal_strains_in_the_plane_percent": [-0.8, -0.8], "height_from_its_lowest_atom_to_its_highest_A": 1.01, "mean_and_largest_distance_of_an_atom_from_its_crystal's_site_A": [0.36, 0.53], "least_angle_between_its_closest_rows_(zigzag_in_the_sheet)_and_those_of_the_crystal_below_deg": 14}, "upper Rh": {"crystal": "fcc", "surface_cells": 13, "principal_strains_in_the_plane_percent": [0.8, 0.8], "strain_along_the_normal_percent": -0.5, "least_angle_between_its_closest_rows_(zigzag_in_the_sheet)_and_those_of_the_crystal_below_deg": 14}, "atoms_added_to_the_lower_and_the_upper_lead's_perfect_face": [0, 0]}, "resistance": {"by_method": {"r²SCAN": {"specific_resistance_fOhm_m2": 2.13, "conductance_per_fOhm_m2": 0.3769, "perfect_crystal's_ballistic_conductance_per_fOhm_m2": {"lower Ru": 1.69, "upper Rh": 2.21}, "percent_of_channels_reflected": {"lower Ru": 77.7, "upper Rh": 82.9}, "percent_that_must_reflect_for_want_of_a_channel_at_the_same_wavevector_of_this_cell": {"lower Ru": 0.0, "upper Rh": 24.0}, "change_in_the_resistance_on_every_other_k_point_percent": 0.3}, "PBEsol": {"specific_resistance_fOhm_m2": 1.97, "conductance_per_fOhm_m2": 0.4014, "perfect_crystal's_ballistic_conductance_per_fOhm_m2": {"lower Ru": 1.68, "upper Rh": 2.19}, "percent_of_channels_reflected": {"lower Ru": 76.1, "upper Rh": 81.7}, "percent_that_must_reflect_for_want_of_a_channel_at_the_same_wavevector_of_this_cell": {"lower Ru": 0.0, "upper Rh": 23.0}, "change_in_the_resistance_on_every_other_k_point_percent": -0.2}, "LAK": {"specific_resistance_fOhm_m2": 2.31, "conductance_per_fOhm_m2": 0.3538, "perfect_crystal's_ballistic_conductance_per_fOhm_m2": {"lower Ru": 1.7, "upper Rh": 2.24}, "percent_of_channels_reflected": {"lower Ru": 79.1, "upper Rh": 84.2}, "percent_that_must_reflect_for_want_of_a_channel_at_the_same_wavevector_of_this_cell": {"lower Ru": 0.0, "upper Rh": 24.0}, "change_in_the_resistance_on_every_other_k_point_percent": 0.5}}, "range_across_methods_as_percent_of_their_mean": 16.1, "what_it_adds_to_a_via_of_10_by_10_nm_in_r²SCAN_ohm": 21.3}, "adhesion": {"lower Ru | graphene": {"work_of_adhesion_J_m2": {"r²SCAN+rVV10": 1.47, "rev-vdW-DF2": 1.3, "vdW-DF-cx": 1.57}, "work_functions_of_the_parted_faces_in_r²SCAN+rVV10_eV": {"lower half": 5.06, "upper half": 3.94}}, "graphene | upper Rh": {"work_of_adhesion_J_m2": {"r²SCAN+rVV10": 1.35, "rev-vdW-DF2": 1.15, "vdW-DF-cx": 1.4}, "work_functions_of_the_parted_faces_in_r²SCAN+rVV10_eV": {"lower half": 3.74, "upper half": 5.21}}}, "other_low_forms": [{"r²SCAN+rVV10_energy_over_the_given_form_J_m2": 0.005, "r²SCAN_specific_resistance_fOhm_m2": 2.05}], "with_copper_for_comparison": {"Cu(111) | one sheet of graphene | Cu(111)": {"specific_resistance_fOhm_m2": {"r²SCAN": 21.9, "PBEsol": 17.9, "LAK": 26.0}, "work_of_adhesion_J_m2": {"r²SCAN+rVV10": 0.52, "rev-vdW-DF2": 0.4, "vdW-DF-cx": 0.48}}}, "bonds_and_charges_in_r²SCAN+rVV10": {"lower Ru | graphene": {"spacing_of_the_two_first_layers_A": 2.55, "their_ranges_of_heights_A": [0.12, 1.01], "pairs_of_the_two_materials": {"Ru-C": {"shortest_A": 2.19, "within_2.65_A": {"per_nm2": 20.7, "mean_A": 2.35}}}, "atoms_at_the_interface": {"lower Ru": {"Ru": {"atoms": 13, "mean_bader_charge_e": 0.07, "mean_hirshfeld_moment_muB": 0.0}}, "graphene": {"C": {"atoms": 32, "mean_bader_charge_e": -0.06, "mean_hirshfeld_moment_muB": 0.0}}}}, "graphene | upper Rh": {"spacing_of_the_two_first_layers_A": 2.51, "their_ranges_of_heights_A": [1.01, 0.23], "pairs_of_the_two_materials": {"C-Rh": {"shortest_A": 2.15, "within_2.62_A": {"per_nm2": 19.5, "mean_A": 2.28}}}, "atoms_at_the_interface": {"graphene": {"C": {"atoms": 32, "mean_bader_charge_e": -0.06, "mean_hirshfeld_moment_muB": 0.0}}, "upper Rh": {"Rh": {"atoms": 13, "mean_bader_charge_e": 0.04, "mean_hirshfeld_moment_muB": -0.01}}}}, "the leads' deeper relaxed planes": {"lower Ru": {"Ru": {"atoms": 26, "mean_bader_charge_e": 0.02, "mean_hirshfeld_moment_muB": 0.0}}, "upper Rh": {"Rh": {"atoms": 26, "mean_bader_charge_e": 0.01, "mean_hirshfeld_moment_muB": -0.06}}}, "net_bader_charge_e_per_nm2": {"lower Ru": 1.6, "graphene": -2.5, "upper Rh": 0.9}}, "notes": ["The graphene is buckled or distorted, with its atoms 0.4 Å from its crystal's sites on average, and up to 0.5 Å.", "r²SCAN+rVV10 found moments of up to 0.4 μB in the stack, 0.5 μB in the upper half of cut 1 and 0.5 μB in the upper half of cut 2, counting the slab's far faces. The other methods' single points lost them, so those moments may be an artefact of r²SCAN+rVV10."], "structure": {"about": "The relaxed slab. Its first 26 atoms and its next 26 are perfect crystal, which the lower and the upper lead continue.", "cell_A": [[9.7386, 0.0, 0.0], [-4.8693, 8.4339, 0.0], [0.0, 0.0, 36.0]], "atoms_A": [["Ru", 0.0, 0.0, 8.624], ["Ru", -0.749, 2.595, 8.624], ["Ru", -1.498, 5.19, 8.624], ["Ru", -2.247, 7.785, 8.624], ["Ru", 1.873, 1.946, 8.624], ["Ru", 1.124, 4.541, 8.624], ["Ru", 0.375, 7.136, 8.624], ["Ru", 4.495, 1.298, 8.624], ["Ru", 3.746, 3.893, 8.624], ["Ru", 2.996, 6.488, 8.624], ["Ru", 7.117, 0.649, 8.624], ["Ru", 6.368, 3.244, 8.624], ["Ru", 5.618, 5.839, 8.624], ["Ru", -3.746, 7.353, 6.5], ["Ru", 0.375, 1.514, 6.5], ["Ru", -0.375, 4.109, 6.5], ["Ru", -1.124, 6.704, 6.5], ["Ru", 2.997, 0.865, 6.5], ["Ru", 2.247, 3.46, 6.5], ["Ru", 1.498, 6.055, 6.5], ["Ru", 5.618, 0.216, 6.5], ["Ru", 4.869, 2.811, 6.5], ["Ru", 4.12, 5.406, 6.5], ["Ru", 3.371, 8.001, 6.5], ["Ru", 7.491, 2.163, 6.5], ["Ru", 6.742, 4.758, 6.5], ["Rh", 5.058, 6.391, 26.527], ["Rh", 2.436, 7.04, 26.527], ["Rh", -0.186, 7.688, 26.527], ["Rh", -2.808, 8.337, 26.527], ["Rh", 9.178, 0.552, 26.527], ["Rh", 6.556, 1.201, 26.527], ["Rh", 3.934, 1.85, 26.527], ["Rh", 1.312, 2.498, 26.527], ["Rh", -1.31, 3.147, 26.527], ["Rh", 5.807, 3.796, 26.527], ["Rh", 3.185, 4.445, 26.527], ["Rh", 0.563, 5.093, 26.527], ["Rh", -2.059, 5.742, 26.527], ["Rh", -3.183, 6.823, 28.704], ["Rh", 3.934, 7.472, 28.704], ["Rh", 1.312, 8.121, 28.704], ["Rh", 3.559, 0.336, 28.704], ["Rh", 0.938, 0.984, 28.704], ["Rh", 8.054, 1.633, 28.704], ["Rh", 5.432, 2.282, 28.704], ["Rh", 2.81, 2.931, 28.704], ["Rh", 0.188, 3.58, 28.704], ["Rh", -2.434, 4.228, 28.704], ["Rh", 4.683, 4.877, 28.704], ["Rh", 2.061, 5.526, 28.704], ["Rh", -0.561, 6.175, 28.704], ["Ru", -3.742, 7.397, 14.931], ["Ru", 0.359, 1.519, 14.908], ["Ru", -0.338, 4.05, 15.015], ["Ru", -1.124, 6.777, 15.026], ["Ru", 3.019, 0.866, 14.91], ["Ru", 2.251, 3.432, 14.923], ["Ru", 1.461, 6.068, 14.942], ["Ru", 5.625, 0.248, 14.919], ["Ru", 4.88, 2.835, 15.001], ["Ru", 4.13, 5.403, 14.901], ["Ru", 3.376, 8.003, 15.004], ["Ru", 7.496, 2.138, 14.92], ["Ru", 6.79, 4.761, 14.961], ["Ru", -0.007, 0.01, 12.881], ["Ru", -0.756, 2.592, 12.88], ["Ru", -1.49, 5.184, 12.893], ["Ru", -2.24, 7.785, 12.901], ["Ru", 1.878, 1.938, 12.879], ["Ru", 1.124, 4.537, 12.888], ["Ru", 0.364, 7.14, 12.902], ["Ru", 4.498, 1.297, 12.881], ["Ru", 3.75, 3.879, 12.861], ["Ru", 2.981, 6.503, 12.872], ["Ru", 7.115, 0.648, 12.899], ["Ru", 6.371, 3.245, 12.903], ["Ru", 5.629, 5.848, 12.869], ["Ru", -3.748, 7.355, 10.741], ["Ru", 0.37, 1.513, 10.745], ["Ru", -0.377, 4.112, 10.758], ["Ru", -1.128, 6.701, 10.756], ["Ru", 2.995, 0.859, 10.744], ["Ru", 2.242, 3.458, 10.743], ["Ru", 1.495, 6.053, 10.746], ["Ru", 5.615, 0.213, 10.746], ["Ru", 4.87, 2.811, 10.752], ["Ru", 4.119, 5.41, 10.756], ["Ru", 3.367, 8.0, 10.749], ["Ru", 7.484, 2.164, 10.743], ["Ru", 6.743, 4.76, 10.751], ["C", 3.562, 5.773, 17.013], ["C", 1.135, 5.79, 17.134], ["C", -1.314, 5.786, 17.103], ["C", 5.99, 5.766, 17.023], ["C", 4.752, 7.916, 17.256], ["C", 2.379, 7.798, 17.865], ["C", -0.101, 7.812, 17.886], ["C", -2.552, 7.847, 17.635], ["C", 1.121, 1.575, 17.872], ["C", 8.429, 1.552, 17.971], ["C", 5.991, 1.558, 18.021], ["C", 3.564, 1.568, 17.852], ["C", 2.334, 3.601, 17.109], ["C", -0.12, 3.638, 17.335], ["C", 7.184, 3.699, 17.716], ["C", 4.807, 3.582, 17.154], ["C", 3.515, 7.23, 17.145], ["C", 1.144, 7.108, 17.727], ["C", -1.297, 7.184, 17.344], ["C", -3.748, 7.209, 17.123], ["C", -0.107, 0.815, 17.826], ["C", 7.205, 0.822, 18.022], ["C", 4.77, 0.824, 17.979], ["C", 2.332, 0.812, 17.878], ["C", 1.134, 2.973, 17.618], ["C", -1.313, 3.001, 17.877], ["C", 5.945, 3.018, 17.875], ["C", 3.575, 2.888, 17.253], ["C", 2.341, 5.043, 17.019], ["C", -0.1, 5.037, 17.105], ["C", -2.544, 5.026, 17.148], ["C", 4.766, 5.037, 17.013], ["Rh", 0.579, 5.101, 20.102], ["Rh", -2.064, 5.74, 20.101], ["Rh", 5.067, 6.365, 20.081], ["Rh", 2.449, 7.047, 19.93], ["Rh", -0.185, 7.643, 20.039], ["Rh", -2.773, 8.276, 19.882], ["Rh", 9.224, 0.568, 19.973], ["Rh", 6.558, 1.201, 20.059], ["Rh", 3.887, 1.855, 20.001], ["Rh", 1.302, 2.556, 19.873], ["Rh", -1.3, 3.211, 20.038], ["Rh", 5.805, 3.792, 19.942], ["Rh", 3.191, 4.479, 20.08], ["Rh", 2.073, 5.536, 22.205], ["Rh", -0.556, 6.182, 22.218], ["Rh", -3.182, 6.848, 22.19], ["Rh", 3.929, 7.49, 22.164], ["Rh", 1.322, 8.122, 22.217], ["Rh", 3.564, 0.334, 22.187], ["Rh", 0.947, 0.993, 22.161], ["Rh", 8.062, 1.636, 22.206], ["Rh", 5.428, 2.28, 22.199], ["Rh", 2.811, 2.917, 22.167], ["Rh", 0.2, 3.573, 22.186], ["Rh", -2.438, 4.225, 22.204], ["Rh", 4.699, 4.869, 22.185], ["Rh", 3.552, 5.959, 24.371], ["Rh", 0.94, 6.596, 24.373], ["Rh", -1.69, 7.25, 24.365], ["Rh", -4.305, 7.905, 24.36], ["Rh", 7.692, 0.12, 24.369], ["Rh", 5.059, 0.772, 24.369], ["Rh", 2.437, 1.419, 24.356], ["Rh", -0.177, 2.072, 24.363], ["Rh", 6.929, 2.725, 24.368], ["Rh", 4.3, 3.375, 24.369], ["Rh", 1.685, 4.004, 24.38], ["Rh", -0.937, 4.66, 24.384], ["Rh", 6.169, 5.31, 24.377]]}, "run_times": ["r²SCAN+rVV10 relaxation of a bulk crystal, in our DFT code, 2 runs (2 to 4 atoms): 7 to 8 s each on 8 vCPUs (AMD EPYC).", "r²SCAN+rVV10 relaxation of a bulk crystal, in our DFT code (1 atoms): 7 s on 16 vCPUs (AMD EPYC).", "r²SCAN+rVV10 relaxation of the bulk crystals on their common plane lattice, in our DFT code (1 atoms): 19 s on 16 vCPUs (AMD EPYC).", "search for the stack's forms with the learned potentials PET-MAD-XS and PET-MAD, 2 runs (162 atoms): 1,253 to 1,410 s each on 16 vCPUs (AMD EPYC).", "r²SCAN+rVV10 relaxation of the stack, in our DFT code, 8 runs (160 to 162 atoms): 881 to 3,326 s each on 32 vCPUs (AMD EPYC, Intel Xeon).", "r²SCAN+rVV10 single point of a strained bulk crystal, in our DFT code, 2 runs (1 to 2 atoms): 17 to 38 s each on 16 vCPUs (AMD EPYC, Intel Xeon).", "r²SCAN+rVV10 relaxation of the stack, in our DFT code, which ended unfinished (160 atoms): 2,690 s on 32 vCPUs (AMD EPYC).", "r²SCAN+rVV10 single point, in our DFT code, 2 runs (162 atoms): 3,621 to 5,981 s each on 32 vCPUs (AMD EPYC, Intel Xeon).", "r²SCAN+rVV10 relaxation of one of the parted halves, in our DFT code, 4 runs (65 to 97 atoms): 97 to 1,662 s each on 16 vCPUs (AMD EPYC, Intel Xeon, Intel Xeon 6975P-C).", "r²SCAN+rVV10 single point, in our DFT code, 4 runs (65 to 97 atoms): 1,466 to 5,172 s each on 16 vCPUs (AMD EPYC, Intel Xeon).", "rev-vdW-DF2 relaxation of a bulk crystal, in our DFT code, 2 runs (1 to 2 atoms): 6 to 9 s each on 16 vCPUs (AMD EPYC).", "rev-vdW-DF2 single point, in our DFT code, 3 runs (65 to 97 atoms): 314 to 1,652 s each on 16 vCPUs (AMD EPYC, Intel Xeon).", "vdW-DF-cx relaxation of a bulk crystal, in our DFT code, 2 runs (1 to 2 atoms): 7 to 8 s each on 16 vCPUs (AMD EPYC).", "vdW-DF-cx single point, in our DFT code, 3 runs (65 to 97 atoms): 305 to 1,638 s each on 16 vCPUs (AMD EPYC, Intel Xeon).", "rev-vdW-DF2 single point, in our DFT code, 2 runs (97 to 162 atoms): 22 to 35 s each on one H100.", "vdW-DF-cx single point, in our DFT code, 2 runs (97 to 162 atoms): 25 to 36 s each on one H100.", "r²SCAN transmission in our DFT code, 2 runs (292 atoms): 191 to 200 s each on one H100.", "PBEsol transmission in our DFT code (292 atoms): 184 s on one H100.", "LAK transmission in our DFT code (292 atoms): 269 s on one H100."]}